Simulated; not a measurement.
{"formula": "MnTiV2O6", "space_group": "P1", "property": "relaxed structure and formation energy", "method": {"name": "r²SCAN+U (U = 1.7 eV on Mn, 1.4 eV on Ti and 1 eV on V)", "program": "dft", "known_error": "On oxides and halides with a U in our tests, it missed measured formation enthalpies by 0.03 eV per atom and volumes by 1% on average. Its competing phases and elements may have used any of our builds. Put on one zero, their energies agreed within 0.13 meV per atom in nine of ten, but about one magnetic run in fifty ended in another state."}, "notes": ["A learned potential took the relaxation's first steps, and DFT finished it. No distortion of lower symmetry was looked for, except any that an order of spins or orbitals brings, so the crystal may be unstable against one.", "The hull is built from a list of measured and predicted phases of these elements, in the same method. Most of those were relaxed by a learned potential and then loosely by DFT, which in a few left the potential's cell as it was.", "The energies of the metals with a U, and of O₂, F₂ and Cl₂, each have a shift that is fitted to measured formation enthalpies.", "A label such as V1 counts that element's sites, in the structure's order.", "The formation energy is relative to Mn's fitted energy, Ti's fitted energy, V's fitted energy and O₂'s fitted energy.", "Our list of phases has no other structure of this formula, so none was compared.", "In our tests on oxides, the gap in r²SCAN with a U missed measured ones by 0.5 eV on average, and was about as often too wide as too narrow.", "r²SCAN+U can choose the wrong magnetic order, or give one to a crystal that really has none.", "With a U, an order of the d orbitals can distort a crystal far more than it really does."], "caution": "Some of these results are doubtful; see the notes after them.", "structure": {"cell": {"a": 5.09, "b": 5.098, "c": 5.462, "alpha": 89.73, "beta": 62.58, "gamma": 60.58}, "sites": [["Mn", "1a", 0, 0, 0], ["Ti", "1a", 0.9942, 0.5055, 0.5253], ["V", "1a", 0.5825, 0.707, 0.1324], ["V", "1a", 0.5826, 0.203, 0.6313], ["O", "1a", 0.0756, 0.5893, 0.8379], ["O", "1a", 0.0921, 0.7953, 0.3506], ["O", "1a", 0.4466, 0.1263, 0.3555], ["O", "1a", 0.5, 0.9173, 0.8358], ["O", "1a", 0.7552, 0.329, 0.8288], ["O", "1a", 0.7656, 0.4395, 0.3548]], "relaxed_in": "r²SCAN+U (U = 1.7 eV on Mn, 1.4 eV on Ti and 1 eV on V)", "before_relaxation": {"source": "a calculated one from the Alexandria database", "space_group": "R3", "cell": {"a": 5.195, "c": 14.099}, "sites": [["Mn", "3a", 0, 0, 0], ["Ti", "3a", 0, 0, 0.491], ["V", "3a", 0, 0, 0.2874], ["V", "3a", 0, 0, 0.7881], ["O", "9b", 0.0174, 0.3447, 0.5471], ["O", "9b", 0.0235, 0.7233, 0.3872]]}}, "values": {"formation_energy_eV_per_atom": -2.654, "energy_above_hull_meV_per_atom": 29, "band_gap_eV": 0.96, "gap_is_direct": false, "least_direct_gap_eV": 1.01, "density_g_per_cm3": 4.76, "volume_Å3_per_atom": 10.5, "magnetic_order": "ferrimagnetic", "kind_of_order_is_decided_in_this_method": true, "net_moment_μB_per_formula_unit": 1.0, "dimensions_of_bonding": 3, "is_polar": true, "nearest_neighbours_Å": {"Ti–O": 1.89, "V–O": 1.92, "Mn–O": 2.06}, "neighbours": {"Mn": "6 O at 2.06 to 2.34 Å [MnO₆ octahedron, uneven bonds, angles 73 to 107°]", "Ti": "6 O at 1.89 to 2.13 Å [TiO₆ octahedron, uneven bonds, angles 76 to 105°]", "V1 and V2": "6 O at 1.92 to 2.11 Å [VO₆ octahedron, angles 78 to 100°]", "O1, O4 and O5": "2 V at 1.92 to 2.06 Å, 1 Ti at 2.03 to 2.13 Å and 1 Mn at 2.06 to 2.08 Å", "O2, O3 and O6": "1 Ti at 1.89 to 1.93 Å, 2 V at 2.00 to 2.11 Å and 1 Mn at 2.30 to 2.34 Å"}, "shortest_distances_of_other_pairs_Å": {"Ti–V": 2.82, "Mn–V": 2.93, "Mn–Ti": 3.64, "V–V": 3.72}, "lowest_mixture_of_other_formulas": [{"formula": "MnV2O4", "space_group": "I4_1/a", "share_of_atoms": 0.7, "formation_energy_eV_per_atom": -2.418, "structure_is_from": "the Materials Project"}, {"formula": "TiO2", "space_group": "I4_1/amd", "share_of_atoms": 0.3, "formation_energy_eV_per_atom": -3.301, "structure_is_from": "the Materials Project"}], "energy_above_that_mixture_meV_per_atom": 29}, "notes_on_the_results": {"notes": ["The crystal's relaxation began in space group R3 with 10 atoms in the primitive cell, and didn't keep that symmetry.", "Through its 6 O, Mn shares a face with 1 V, edges with 3 V, and corners with 6 Ti and 3 V. Through its 6 O, Ti shares a face with 1 V, edges with 3 V, and corners with 6 Mn and 3 V. Through its 6 O, V1 shares a face with 1 Ti, edges with 3 Mn, and corners with 3 Ti and 6 V (V–O–V 130 to 140°). Through its 6 O, V2 shares a face with 1 Mn, edges with 3 Ti, and corners with 3 Mn and 6 V (V–O–V 130 to 140°).", "The TiO₂ in the mixture lies 8 meV per atom below its usual form, which is in space group P4_2/mnm (COD 9001681).", "Occupations of the d shells' natural orbitals, out of 1 for each spin, with U = 1.7 eV on Mn and 1.4 eV on Ti and 1 eV on V: Mn, majority 0.99 × 3, 0.98 × 2 and minority 0.10 × 2, 0.04 × 2, 0.03; Ti, majority 0.29 × 2, 0.18, 0.17 × 2 and minority 0.29 × 2, 0.18, 0.17, 0.16; V1, majority 0.97 × 2, 0.28, 0.23, 0.17 and minority 0.22, 0.19, 0.10, 0.07 × 2; V2, majority 0.97, 0.95, 0.29, 0.22, 0.16 and minority 0.23, 0.20, 0.12, 0.08 × 2.", "The electrons with a U may settle in several states, and this is the lowest that a search found in this cell. The orbitals with a U have less symmetry than the starting structure, and the atoms were free to follow.", "The band gap is indirect, from a point near k = (0.22, 0.17, 0) to a point near k = (0.42, 0.23, 0.23). Both edges of the gap belong to the minority spin. The least direct gap within one spin lies at a point near k = (0.31, 0.2, 0.12). Here k is in the reciprocal axes of the conventional cell."]}, "run_times": {"relaxation_and_ground_state": ["The learned potential PET-OMat, first guess at the structure, which DFT may not use (10 atoms): 10 s on 4 vCPUs (AMD EPYC).", "r²SCAN+U single point (10 atoms, 98 k-points, spin-polarised): 28 s on 4 vCPUs (AMD EPYC).", "r²SCAN+U search for the lowest filling of the orbitals, 3 runs (10 atoms, 3×3×3 k-mesh, spin-polarised, light settings): 29 s to 4.6 min each on 4 vCPUs (AMD EPYC), summing to 8.2 min.", "r²SCAN+U single point, 7 runs (10 atoms, spin-polarised): from 14 s (48 k-points, light settings) to 86 s (100 k-points) on 4 vCPUs (AMD EPYC), summing to 4.2 min.", "r²SCAN+U single point, 38 runs (spin-polarised): from 17 s (10 atoms, 210 k-points, light settings) to 59 s (20 atoms, 108 k-points, light settings) on 16 vCPUs (AMD EPYC), summing to 18 min.", "r²SCAN+U relaxation, 8 runs (10 atoms, spin-polarised): from 35 s (392 k-points, 2 steps) to 2.1 min (6×6×6 k-mesh, 18 steps) on 16 vCPUs (AMD EPYC), summing to 9.6 min.", "r²SCAN+U single point with band energies, 3 runs (10 atoms, 432 k-points, spin-polarised): from 26 s (bands at 45 k-points) to 68 s (bands at 657 k-points) on 16 vCPUs (AMD EPYC), summing to 2.0 min.", "Together these used 8.8 vCPU-hours."]}}